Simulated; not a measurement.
{"formula": "La2Cu", "space_group": "Cmcm", "property": "relaxed structure and formation energy", "method": {"name": "r²SCAN", "program": "dft", "known_error": "On alloys and other crystals with few anions or none in our tests, it missed measured formation enthalpies by 0.05 eV per atom and volumes by 1.5% on average. Its competing phases and elements may have used any of our builds. Put on one zero, their energies agreed within 0.13 meV per atom in nine of ten, but about one magnetic run in fifty ended in another state."}, "notes": ["The hull is built from a list of measured and predicted phases of these elements, in the same method. Most of those were relaxed by a learned potential and then loosely by DFT, which in a few left the potential's cell as it was.", "In our tests the cohesive energies of 22 transition metals missed by 0.4 eV per atom on average, and a compound carries its elements' errors in proportion.", "The states at the Fermi level are averaged over about 0.1 eV.", "A label such as La1 counts that element's sites, in the structure's order.", "The formation energy is relative to double hcp La and fcc Cu."], "structure": {"cell": {"a": 3.719, "b": 17.085, "c": 5.38}, "sites": [["La", "4c", 0, 0.0708, 0.25], ["La", "4c", 0, 0.7835, 0.25], ["Cu", "4c", 0, 0.4241, 0.25]], "relaxed_in": "r²SCAN", "before_relaxation": {"source": "a calculated one from the Alexandria database", "space_group": "Cmcm", "cell": {"a": 3.695, "b": 16.962, "c": 5.459}, "sites": [["La", "4c", 0, 0.0732, 0.25], ["La", "4c", 0, 0.7818, 0.25], ["Cu", "4c", 0, 0.4257, 0.25]]}}, "values": {"formation_energy_eV_per_atom": -0.044, "energy_above_hull_meV_per_atom": 71, "cohesive_energy_eV_per_atom": 3.96, "band_gap_eV": 0.0, "states_at_fermi_level_per_eV_per_atom": 1.19, "unenhanced_sommerfeld_coefficient_mJ_per_K2_per_mol_of_atoms": 2.81, "density_g_per_cm3": 6.63, "volume_Å3_per_atom": 28.49, "magnetic_order": "none", "dimensions_of_bonding": 3, "is_polar": false, "nearest_neighbours_Å": {"La–Cu": 3.04}, "neighbours": {"La1": "6 Cu (2 at 3.12 and 4 at 3.27 Å) and 6 La (2 at 3.62, 2 at 3.66 and 2 at 3.72 Å)", "La2": "2 Cu at 3.04 Å (75° apart) and 8 La (4 at 3.46, 2 at 3.66 and 2 at 3.72 Å)", "Cu": "8 La (2 at 3.04, 2 at 3.12 and 4 at 3.27 Å)"}, "shortest_distances_of_other_pairs_Å": {"Cu–Cu": 3.72}, "lowest_mixture_of_other_formulas": [{"formula": "LaCu", "space_group": "Pnma", "share_of_atoms": 0.667, "formation_energy_eV_per_atom": -0.162, "structure_is_from": "the Materials Project"}, {"formula": "La", "share_of_atoms": 0.333}], "energy_above_that_mixture_meV_per_atom": 64}, "notes_on_the_results": {"notes": ["DFT reaches this structure both by itself and after a learned potential has taken the relaxation's first steps. No distortion of lower symmetry was looked for, except any that an order of spins or orbitals brings, so the crystal may be unstable against one.", "The crystal lies 71 meV per atom above another structure of this formula, one built by analogy with a form of La₂Au, in space group Pnma. That structure has a formation energy of −0.115 eV per atom and 28.3 Å³ per atom, and is listed with 12 atoms in its primitive cell. On its own mesh of k-points, that structure's gap is zero in r²SCAN.", "No lower state came from starting with parallel or opposed spins."]}, "run_times": {"relaxation_and_ground_state": ["The learned potential PET-MAD, first guess at the structure, which DFT may not use (6 atoms): 12 s on 4 vCPUs (Intel Xeon).", "r²SCAN single point, 13 runs (6 atoms): from 15 s (60 k-points, spin-polarised) to 42 s (288 k-points, spin-polarised, light settings) on 4 vCPUs (AMD EPYC), summing to 5.6 min.", "r²SCAN single point, 4 runs (12 atoms, 144 k-points, spin-polarised, light settings): 21 to 24 s each on 16 vCPUs (AMD EPYC), summing to 91 s.", "r²SCAN relaxation, 2 runs (6 atoms): 15 s (135 k-points, 4 steps) and 36 s (240 k-points, 7 steps) on 4 vCPUs (AMD EPYC).", "r²SCAN single point with band energies (6 atoms, 288 k-points, bands at 221 k-points): 6 s on 16 vCPUs (AMD EPYC).", "Together these used 52 vCPU-minutes."]}}